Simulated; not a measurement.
{"title": "Selective deposition: RuO₄ [ruthenium tetroxide] on a layer of the inhibitor EtOH [ethanol] on bare TiN(100)", "layer": {"each_molecule_binds_by": "EtOH → C₂H₅O* + ½ H₂", "molecules_in_the_full_cell": 12, "molecules_per_nm2": 6.7, "note": "The layer is taken as given here, whether or not it would form and last at a process's temperature."}, "notation": "A star marks what is bound to the surface, and an inhibitor's group is written as its formula in square brackets.", "series": [{"series": "Selective deposition: RuO₄ [ruthenium tetroxide] on a layer of EtOH [ethanol] on each surface", "what_changes": "the surface"}, {"series": "Selective deposition: each precursor on a layer of EtOH [ethanol] on bare TiN(100)", "what_changes": "the precursor"}, {"series": "Selective deposition: RuO₄ [ruthenium tetroxide] on a layer of each inhibitor on bare TiN(100)", "what_changes": "the inhibitor"}], "method": {"slab": "The slab was cut from the bulk crystal, with 4 atomic layers. The lowest 2 are held at the bulk's places. Its pattern was then repeated in a wider cell. Learned potentials proposed the layer's packing. For this record DFT relaxed all but the 80 held atoms of the slab's 256 (Ti₈₀C₂₄H₆₀N₈₀O₁₂), in a periodic cell of 13.36 by 13.36 Å at 90° (1.78 nm²) that is 27.5 Å high. Those atoms and that height are the full layer's.", "dft": "Plane-wave PAW DFT, with a cutoff of 540 eV (around which the plane waves fade out), a 2×2 mesh of k-points shifted from Γ by 0.5 and 0.5 of a step, Gaussian smearing of 0.2 eV and a dipole correction. Each gas is one molecule in a box, at the same cutoff. Structures were converged on r²SCAN+rVV10's own forces, to 0.05 eV/Å, or at worst 0.1, unless a doubt says otherwise, by our optimiser, in which a learned potential only chooses the next point. Each energy is then a single point with a search for lower electronic states, magnetic ones included. The values in optB88-vdW and rev-vdW-DF2 are such single points on r²SCAN+rVV10's structures, and not those methods' own minima or saddles.", "search": "The structures were proposed by the potential PET-MAD (PET-MAD-S 1.6, learned from r²SCAN without spin), with D3(BJ) added. For binding, the whole precursor was dropped on the layer from up to 40 starts, and the lowest were briefly annealed with the layer. A reaction's own start counts as bound too, unless the potential's way in to it has a hump that would hinder it. A lower start behind such a hump is noted, or listed as a reaction if it binds by over 1.8 eV. Each search's energies count from the lowest, in DFT, of a few forms of the layer alone, among them any lower one that it had itself made. These reactions were searched, unless a note says otherwise: the sort that is fastest on the clean face and up to two others, at the roomiest places that the layer leaves, and the likeliest of a few sorts of attack on the inhibitor. For each, the precursor was lowered into the layer from up to 40 starts, held with its bonds half made, and annealed. The lowest structures were climbed to saddles, or scanned along those bonds. Where the top was low, the precursor was also drawn back out by stages, to look for a higher point on its way in. DFT then converged the best path's top and its products, but didn't follow the path between them. A saddle has a negative curvature in DFT along the reacting bonds, and may have soft unstable motions besides. Where none was reached, the top is a structure that springs held, without the springs' energy, which can lie above or below the true saddle. Where the way in has a top too, the values are for the one whose free energy at 500 K is estimated to be higher, and each rate takes whichever is higher by its own method and temperature. A second learned potential also annealed some of the best structures, and its structure is used where DFT found that clearly lower. A lower pose or path, or another reaction altogether, may exist.", "warnings": "The optimiser's points go through the program's interface for dynamics, which can warn of a trajectory's energy whenever the search jumps to an unrelated structure. A real change of electronic state at a given structure shows against its single point, and is then listed as a doubt.", "states": "All of these are r²SCAN+rVV10's, unless a key names another method. An atom's number is its place in the cell, and a bonded neighbour is any atom within about 1.3 times the sum of the covalent radii, which at a saddle can be a mere contact. Energies count from the surface before the step, with any arriving gas far away. Atoms' moments are Hirshfeld's. The dipole is the whole cell's, and is positive where its positive end is on top. The room above a site is the mean distance to the inhibitors' nearest heavy atom from points 1.5, 3 and 4.5 Å above it, each counted up to 6 Å. Positions are those of the precursor and the atoms that hold it, with the vacuum along +z.", "rates": "Rates are by transition-state theory, from each named method's energies on r²SCAN+rVV10's structures, with a value for each temperature. The spread is the range of the methods' logarithms. rev-vdW-DF2 and optB88-vdW are close kin, so their agreement shows little. Gases are ideal, with their translation, rigid rotation, symmetry number and spin. Vibrations from the clean face are r²SCAN+rVV10's harmonic ones for the same sort of state without the inhibitor, so they leave out any entropy that crowding takes. Estimated vibrations come from a rule of ours, which turns a gas's rigid motions into soft vibrations and is fitted to calculated ones, so their prefactors are only typical ones. On 919 calculated states, most of them outside that fit, it misses the free energy's thermal part by 12% on average (about 13-fold in a rate at 280 °C), and by far more with bulky ligands, so it's shifted to match a like calculated state where there is one. Every site is taken to cover 0.2 nm², to match the calculated one, to ignore its neighbours and to trap each molecule that strikes it while it's empty. Desorption follows from that by detailed balance. “At once” marks a constant over kT/h, about 10¹³ s⁻¹, where this theory fails and no spread is given. A reaction's rate is how fast an unreacted site is converted for good, if that were its only reaction. A product can fall back until its by-product leaves, or until a further step uses it up, which is assumed to take a second. Only the time that a site spends unreacted is counted, so a rate can exceed that step's. The rate includes the wait for a molecule, so it can't exceed the collisions, and methods that all reach that limit may still differ on the barrier. Tunnelling, other conformers and a weakly bound molecule's free gliding are left out, so the spread isn't the whole error. These are single steps on an ideal face, and not rates of growth."}, "known_errors": ["This method's transition states missed our check against measurements: r²SCAN+rVV10 put 18 of 19, mostly of small molecules on silicon and metals, lower against the gas than experiments do, and was off by 0.38 eV on average (76% of their mean size, or 3.7 decades in a rate at 250 °C), and rev-vdW-DF2 by 0.30 eV (59%). A second check judged r²SCAN+rVV10's mean errors by pass marks that we fixed beforehand. Its measurements are mostly of small molecules, and its desorptions mostly of weakly bound ones, near 200 K. The 55 free-energy barriers to desorption from metals were 22% off, mostly too high, which passes, but is no better than guessing one value for all (rev-vdW-DF2 was 30% off, mostly too low, and misses). Without Au and Ag r²SCAN+rVV10's error is 32%, which would miss. The 31 on bare oxides and graphite were 18% off, which passes (rev-vdW-DF2 was 29% off, and misses). The 20 prefactors of desorption were 1.5 decades off, mostly too high, which only just passes, but is no better than guessing one value for all. The 16 free-energy barriers to a first reaction on metals were 26% off, mostly too low, which misses (rev-vdW-DF2 was 26% off, mostly too low, and misses). The 14 free-energy barriers to a layer's decomposition on metals were 51% off, mostly too high, which misses, and is no better than guessing one value for all (rev-vdW-DF2 was 50% off, and misses). The worst was four times too high, in a perfect layer that left its fragments no free site, and 3 more layers gave no value. The 10 chances that a precursor reacts at a collision were 4.2 decades off, too high in 8, which misses, and is no better than guessing one value for all (rev-vdW-DF2 was 4.0 decades off, too high in 8, and misses). About half of those references are our estimates from the dose that saturates a face, whereas the calculation is for its best site. The 12 chances that H₂ or CH₄ reacts at a collision with a metal were 1.6 decades off, too high in 12, which passes (rev-vdW-DF2 was 1.0 decades off, too high in 10, and passes). The 43 full layers' densities were 27% off, which misses. On metals the outcome was right for 42 of 43 molecules that react on heating, and 18 of 27 that leave whole, which misses. Another 5 of its slowest cases hadn't ended. No rate was checked for a precursor of Mo, Ru or Hf, on a native oxide, or for any precursor on a layer.", "The layer is one packing in a small periodic cell, on an ideal slab, and a missing molecule repeats in every cell. A real layer has a range of gaps, and boundaries and dirt, and can spread aside to make room. A co-reactant can also change it, as by hydrolysing a silane's remaining ligands. So these numbers don't say whether a real film grows. No barrier in a layer has been checked against a measurement.", "Forty cases on layers were searched again, from another seed and with twice the effort. In r²SCAN+rVV10, 76 bound states moved by 0.06 eV on average (5% of the binding), and three were lower by 0.2 to 0.9 eV. 126 reactions' tops moved by 0.15 eV (13% of their mean distance from the gas's level): 12 were lower by 0.2 to 1.3 eV, and 14 higher by 0.2 to 1.0. So the fastest rate at 250 °C moved over a hundredfold on 17 of 75 faces. Both searches share their potentials and their rules for sites, and can miss the same path.", "Outside the rates, energies are electronic ones, extrapolated to no smearing, with no zero-point, thermal or entropy terms and no spin–orbit coupling. They hold for this slab and coverage, and the slab's size wasn't varied for this case.", "These are calculated steps on ideal slabs, and no forecast of whether or where a film grows, even where the methods agree. A rule that we built on such steps called 22 of 50 published cases of selective deposition rightly (44%), where always saying “no selectivity” gets 25."], "on_the_full_layer": {"the_layer_alone": {"room_above_the_roomiest_site_Å": 2.3, "work_function_eV": 3.3, "dipole_e_Å": -0.81}, "binding": {"doubts": ["Some of these results are doubtful; see the notes after them."], "value": {"quantity": "adsorption energy of the whole precursor, which is negative where it binds", "eV": {"r²SCAN+rVV10": -1.09, "optB88-vdW": -1.1, "rev-vdW-DF2": -0.93}, "agreement": "The slab's 3 methods with dispersion agree on the sign, and span 0.17 eV, or 16% of r²SCAN+rVV10's value."}, "held_by": "the charge that it has traded with the surface, with no bond or hydrogen bond, going by distances", "shortest_distances_Å": {"its O to an inhibitor's H": 2.35}, "height_of_its_Ru_above_the_undisturbed_layer's_highest_heavy_atom_Å": 2.4, "bader_charge_of_the_bound_molecule_e": -0.59, "notes": ["optB88-vdW's values are less sure, since the program warned of the bound precursor (density in vacuum).", "rev-vdW-DF2's values are less sure, since the program warned of the bound precursor (density in vacuum)."], "notes_on_the_results": {"doubts": ["The bound precursor is partly or wholly an ion, with no bond to the face or the layer. Such ions repel, so this binding holds only for about one to a cell, and doesn't show that they would fill the sites. No hybrid checked that transfer of charge, which semilocal functionals tend to overstate.", "The program warned of the electronic state or energy of the bound precursor (density in vacuum)."]}}, "reactions": [{"sort": "scission of its Ru–O bond", "equation": "RuO₄ → RuO₃* + O*"}], "not_searched": ["No further reaction was searched, since in the learned potential the precursor reacts freely with the face itself."], "rates": {"celsius": [150, 250, 350], "gas_pressure_Pa": 10, "log10_collisions_with_a_site_per_second": [4.3, 4.3, 4.2], "the_whole_molecule": {"vibrations": "estimated", "entropy_of_adsorption_J_per_mol_K_at_250_C_and_1_bar": -141, "desorption": {"log10_prefactor_per_second_at_250_C": 15.4, "arrhenius_activation_energy_eV_at_250_C": {"r²SCAN+rVV10": 0.98, "rev-vdW-DF2": 0.81, "optB88-vdW": 0.99}, "log10_rate_constant_per_second": {"r²SCAN+rVV10": [3.7, 6.0, 7.5], "rev-vdW-DF2": [5.7, 7.6, 8.8], "optB88-vdW": [3.6, 5.9, 7.4], "spread": [2.1, 1.7, 1.4]}}, "log10_share_of_sites_taken_if_it_did_not_react": {"r²SCAN+rVV10": [-0.1, -1.7, -3.3], "rev-vdW-DF2": [-1.4, -3.3, -4.6], "optB88-vdW": [-0.1, -1.6, -3.2], "spread": [1.3, 1.7, 1.4]}}, "reactions": [{"equation": "RuO₄ → RuO₃* + O*"}]}}, "on_the_layer_with_one_molecule_missing": {"the_layer_alone": {"room_above_the_roomiest_site_Å": 2.5, "work_function_eV": 3.3, "dipole_e_Å": -0.81}, "binding": {"value": {"quantity": "adsorption energy of the whole precursor, which is negative where it binds", "eV": {"r²SCAN+rVV10": -6.67, "optB88-vdW": -5.69, "rev-vdW-DF2": -5.25}, "agreement": "The slab's 3 methods with dispersion agree on the sign, and span 1.42 eV, or 21% of r²SCAN+rVV10's value."}, "held_by": "bonding of its O to the face's Ti, bonding of its Ru to an inhibitor's O and bonding of its Ru to the face's N", "shortest_distances_Å": {"its O to the face's Ti": 1.72}, "height_of_its_Ru_above_the_undisturbed_layer's_highest_heavy_atom_Å": -2.1, "bader_charge_of_the_bound_molecule_e": -1.88}, "reactions": [{"sort": "scission of its Ru–O bond", "equation": "RuO₄ → RuO₃* + O*", "outcome": "Its products didn't keep their bonds as DFT relaxed them."}], "not_searched": ["No further reaction was searched, since in the learned potential the precursor reacts freely with the face itself."], "note_on_the_rates": "The bound precursor hardly leaves at these temperatures, so its metal is taken up however slowly it then reacts.", "rates": {"celsius": [150, 250, 350], "gas_pressure_Pa": 10, "log10_collisions_with_a_site_per_second": [4.3, 4.3, 4.2], "the_whole_molecule": {"vibrations": "estimated", "entropy_of_adsorption_J_per_mol_K_at_250_C_and_1_bar": -187, "desorption": {"log10_prefactor_per_second_at_250_C": 17.8, "arrhenius_activation_energy_eV_at_250_C": {"r²SCAN+rVV10": 6.64, "rev-vdW-DF2": 5.22, "optB88-vdW": 5.66}, "log10_rate_constant_per_second": {"r²SCAN+rVV10": [-61.3, -46.2, -35.9], "rev-vdW-DF2": [-44.4, -32.5, -24.5], "optB88-vdW": [-49.7, -36.8, -28.0], "spread": [16.9, 13.7, 11.4]}}, "log10_share_of_sites_taken_if_it_did_not_react": {"r²SCAN+rVV10": [0.0, 0.0, 0.0], "rev-vdW-DF2": [0.0, 0.0, 0.0], "optB88-vdW": [0.0, 0.0, 0.0], "spread": [0.0, 0.0, 0.0]}}}, "notes_on_the_results": {"doubts": ["No reaction with lasting products was found, which doesn't show that there is none."]}}, "run_times": ["annealing of the layer with the learned potential PET-MAD and D3(BJ), 2 runs (248 to 256 atoms): 591 to 886 s each on 16 vCPUs (AMD EPYC, Intel Xeon).", "search for the precursor's poses on the layer with the learned potential PET-MAD and D3(BJ), 2 runs (253 to 261 atoms): 1,432 to 1,623 s each on 16 vCPUs (AMD EPYC, Intel Xeon).", "search for the precursor's reaction in the layer with the learned potential PET-MAD and D3(BJ), 2 runs (253 to 261 atoms): 6,083 to 10,189 s each on 16 vCPUs (AMD EPYC, Intel Xeon).", "r²SCAN+rVV10 relaxation of a molecule in the DFT code, with the learned potential PET-MAD choosing the steps (5 atoms): 27 s on 8 vCPUs (AMD EPYC).", "r²SCAN+rVV10 single point of a molecule in the DFT code, with a search for lower electronic states (5 atoms): 35 s on 8 vCPUs (AMD EPYC).", "r²SCAN+rVV10 relaxation, with the learned potential PET-MAD choosing the steps, 9 runs (248 to 261 atoms): 106 to 2,278 s each on 16 vCPUs (AMD EPYC, Intel Xeon).", "anneals by molecular dynamics, and relaxations with a learned potential, and not DFT, 4 runs (253 to 261 atoms): 120 to 201 s each on one shared H100.", "r²SCAN+rVV10 single point, with a search for lower electronic states, 5 runs (248 to 261 atoms): 2,115 to 6,083 s each on 16 vCPUs (AMD EPYC, Intel Xeon).", "a run of the DFT code that needed more memory (256 atoms): 2,390 s on 16 vCPUs (Intel Xeon).", "r²SCAN+rVV10 single point, with a search for lower electronic states, 3 runs (253 to 261 atoms): 562 to 1,775 s each on 32 vCPUs (AMD EPYC, Intel Xeon).", "r²SCAN+rVV10 search for a saddle in the DFT code, with the learned potential PET-MAD choosing the steps, 2 runs (261 atoms): 3,043 to 6,403 s each on 16 vCPUs (AMD EPYC).", "r²SCAN+rVV10 search for a saddle in the DFT code, with the learned potential PET-MAD choosing the steps (261 atoms): 3,169 s on 32 vCPUs (AMD EPYC).", "rev-vdW-DF2 single point, with a search for lower electronic states, 3 runs (248 to 261 atoms): 354 to 1,024 s each on 16 vCPUs (AMD EPYC, Intel Xeon).", "optB88-vdW single point, with a search for lower electronic states, 3 runs (248 to 261 atoms): 731 to 2,221 s each on 16 vCPUs (AMD EPYC, Intel Xeon).", "rev-vdW-DF2 single point of a molecule in the DFT code, with a search for lower electronic states (5 atoms): 14 s on 8 vCPUs (AMD EPYC).", "optB88-vdW single point of a molecule in the DFT code, with a search for lower electronic states (5 atoms): 13 s on 8 vCPUs (AMD EPYC).", "rev-vdW-DF2 single point, with a search for lower electronic states, 3 runs (253 to 261 atoms): 453 to 1,398 s each on 32 vCPUs (AMD EPYC, Intel Xeon).", "optB88-vdW single point, with a search for lower electronic states, 3 runs (253 to 261 atoms): 310 to 1,548 s each on 32 vCPUs (AMD EPYC, Intel Xeon).", "r²SCAN+rVV10 relaxation, with the learned potential PET-MAD choosing the steps (253 atoms): 1,030 s on 32 vCPUs (AMD EPYC)."]}